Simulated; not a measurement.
{"formula": "YMg11Pd", "space_group": "C2/m", "property": "surface energy and work function", "of": {"face": "(0 2 1)", "terminations": ["YMg4, with Mg at 1.53 Å beneath it as cut", "Mg, with Mg at 0.60 Å and Mg3Pd at 0.98 Å beneath it as cut"]}, "method": {"name": "r²SCAN on a slab", "program": "dft", "known_error": "In our r²SCAN tests, work functions were 0.2 eV too low on average and up to 0.7 (37 faces of 16 crystals), and five elements' mean surface energies within 21% of measurement; compounds' are untested."}, "notes": ["The surface stress is rough: in our test on one face of a metal, it went from 0.8 to 1.9 N/m with the mesh and the thickness.", "The cut breaks 29.7 Mg–Mg (2.91 to 3.68 Å), 10.5 Y–Mg (3.51 to 3.84 Å), 3.5 Mg–Pd (2.80 to 2.95 Å) and 1.7 Y–Pd (3.85 Å) bonds per nm², for the two new faces together.", "The slab's two sides differ, so its energy and stress are their means, and any pair of numbers is in the order of the terminations.", "The slab is bare and stoichiometric. A learned potential (PET-OMat) chose its cut and starting positions, from which r²SCAN relaxed it, with its middle held. A reconstruction may have been missed, and no other thickness was tried."], "structure": {"cell": {"a": 5.682, "b": 14.29, "c": 7.597, "beta": 110.87}, "sites": [["Y", "2a", 0, 0, 0], ["Mg", "2c", 0, 0, 0.5], ["Mg", "4e", 0.25, 0.25, 0], ["Mg", "8j", 0.0961, 0.3978, 0.2181], ["Mg", "8j", 0.1903, 0.1683, 0.359], ["Pd", "2d", 0, 0.5, 0.5]], "relaxed_in": "r²SCAN", "starting_structure": "a calculated one from the Alexandria database", "slab": {"atoms": 39, "thickness_A": 15.1, "surface_cell": {"a": 5.68, "b": 10.07, "gamma": 89.2}}}, "values": {"mean_surface_energy_J_per_m2": 0.85, "work_function_eV": [3.84, 3.72], "mean_tensile_surface_stress_averaged_over_directions_N_per_m": 0.7, "outer_atoms_move_out_from_slab_middle_A": [{"Mg": {"least": -0.07, "greatest": 0.17}, "Y": -0.39}, {"Mg": -0.22}]}, "ground_state": {"method": "r²SCAN", "program": "dft", "energy_above_hull_meV_per_atom": 20, "magnetic_order": "none"}, "notes_on_the_results": {"notes": ["Another cut of this face gives 0.87 J/m², as the mean of its two sides."]}, "run_times": {"this_property": ["The learned potential PET-OMat, first guess at the structure, which DFT may not use (13 atoms): 8 s on 4 vCPUs (AMD EPYC).", "The learned potential PET-OMat, screening and relaxations of candidate slabs, 4 runs (at most 112 atoms): from 56 s (1 face) to 7.4 min (13 faces) on 16 vCPUs, summing to 11 min.", "r²SCAN relaxation in a fixed cell, 6 runs (cell with vacuum): from 29 s (26 atoms, 35 k-points, 4 steps) to 2.3 min (78 atoms, 14 k-points, 5 steps) on 16 vCPUs, summing to 6.9 min.", "r²SCAN single point, 11 runs: from 23 s (13 atoms, 10×10×10 k-mesh) to 2.0 min (78 atoms, 30 k-points, cell with vacuum) on 16 vCPUs, summing to 9.3 min.", "Together these used 7.3 vCPU-hours.", "These runs were for 6 cuts of its faces together."]}}